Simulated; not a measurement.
{"fragment": "SiH4", "formula": "SiH4", "covered_by": "CH3*, 14 in the cell, or 10.3 a nm²", "face": "C54-TiSi₂(111)", "about": "Part of a network of reactions for the thermal atomic layer deposition of TiSi2 on itself. The slab was cut from the crystal at rev-vdW-DF2's lattice (a = 4.805, b = 8.267, c = 8.541 Å), and is 6.9 Å thick, with its lowest 42% of atoms held and Si outermost. In rev-vdW-DF2 it had the lowest surface energy of 26 endings of 9 low-index faces that aren't polar, each in its smallest cell, at chemical potentials midway between those of the film's equilibria with its two neighbouring solids. In rev-vdW-DF2's tests of this slab with Cl, CO and an adatom, a finer k-mesh than the energies' moved an energy of adsorption by up to 0.01 eV (1.1%), a wider cell (where the site was the same) by 0.006 eV (0.5%), and more held layers by 0.04 eV (3.5%), where the percentages are of those energies' mean size. The film is taken to be this form of the crystal, though it may grow in another, or be amorphous.", "method": "Plane-wave PAW DFT in our DFT code. rev-vdW-DF2 made the structures and vibrations, from starts that learned potentials proposed, and r²SCAN+rVV10, optB88-vdW and RPBE are single points on those structures. optB88-vdW is close kin to rev-vdW-DF2, so their agreement shows little. RPBE has no dispersion, so it binds large fragments too weakly, to the slab and to each other. A star marks what is adsorbed. Energies are electronic, with no zero-point energy unless they say so. PET-MAD ran with D3 dispersion. The slab is Ti24Si48, with its lowest 30 atoms held, in a cell of 1.36 nm² by 27.5 Å, with a dipole correction. Its k-mesh is 2×2 shifted for structures and 3×3 for energies, which are extrapolated from a Gaussian smearing of 0.2 eV. Each energy had a search for lower electronic states. rev-vdW-DF2's also tested for a magnet, and the other methods have spin only where it found one. In a bond or a structure the slab's atoms are marked (s) and the layer's (l), and z is from the slab's highest atom under the layer alone. Atoms count as bonded within 1.22 times the sum of their covalent radii plus 0.1 Å, and hollows of different stacking aren't told apart. Wavenumbers are with the slab held still, so by the reduced mass the stretch of a bond to one of its atoms is too low, by up to about half where that atom is much the lighter. The layer is held still too, so the stretch of a heavy atom's bond to one of its light atoms can be several times too low. The layer's copies are spectators, and whatever the equation names is added to them. Every structure has that same count, which stay whole on the slab but are arranged anew, and its energy is taken against the layer alone, as its own search arranged it, which needn't be the lowest way. What is added can squeeze the spectators into the rest of a small cell, which can cost more than on a wide face at this coverage. Only a metal atom that is added, bare or in a complex, may bond to spectators, and not if one of its ligands is their like. Any other bond to one counts as another species, and so as another step. Whether such a layer would form, or last at a process's temperature, isn't tested here.", "the_layer_alone_in_rev-vdW-DF2": {"copies_by_their_bonds": {"C to 1 Si": 9, "C to 1 Si and 1 Ti; H to 1 Ti": 3, "C to 1 Si and 1 Ti": 1, "C to 1 Si and 2 Ti; H to 1 Ti (×2)": 1}, "it_rebuilds_the_face": "It moves atoms of the slab by up to about 1.6 Å."}, "known_errors": ["Against 9 binding energies of H, O and small molecules on Ru, Rh and Ir, derived from measurements, the mean absolute error was 0.33 eV (29% of the mean size) in rev-vdW-DF2, 0.49 (43%) in r²SCAN+rVV10, 0.33 (29%) in optB88-vdW and 0.29 (25%) in RPBE. In rev-vdW-DF2, all of them were too strong. RPBE's error is mostly that of NH₃ and two alkanes, which it binds too weakly or not at all. In rev-vdW-DF2, 7 differences between them of over 0.2 eV (0.61 on average) were 25% off, and 100% had the right sign. So rev-vdW-DF2 missed our pass mark (0.2 eV and 25%, with differences under 50% off and 85% right in sign). Trends between faces are barely tested. No measured case had a halogen, a precursor or a large ligand, or was on Mo or a compound.", "That check is of clean faces. Among spectators only two values were checked, water's binding among O on Ru and CO's barrier to burning among O on Rh (with 0.44 of a layer, against the measured 0.5), and the mean absolute error was 0.18 eV (20% of the mean size) in rev-vdW-DF2, 0.33 (37%) in r²SCAN+rVV10, 0.18 (21%) in optB88-vdW and 0.27 (30%) in RPBE. These are too few for a pass.", "A lower arrangement may exist. A fragment that is no step's reactant has seldom had such a start.", "Of 161 random states and tops on covered faces, a search twice as long from another seed found one lower by over 0.1 eV for 29 (18%), by 1.12 eV at most, and only a higher one for 25. It found one for 1 of the 2 that had none.", "In 14 random cases with no spin in the narrower cells, VASP's r²SCAN+rVV10 gave the saddles' heights over their two ends within 0.008 eV of this program's on average (1.0% of their mean size), and 0.04 eV at worst."], "search": "The learned potential PET-MAD relaxed 112 starts, and then 64 changes to the lowest. The starts brought the free molecule down onto the layer or into a hole in it, or took its poses from the clean face, so a lower form may lie behind a barrier. One more had DFT's state on the clean face, held while the spectators settled. Some were set aside, as two spectators came within bonding distance (44 starts); one of the slab's atoms left its site (11 starts); a spectator broke up (1 start); it broke up (1 start). Another learned potential relaxed the lowest again. DFT relaxed 6 of the proposed structures.", "reaction": "SiH4(g) → SiH4*", "its_energy_eV": {"covered": {"rev-vdW-DF2": -0.23, "r²SCAN+rVV10": -0.22, "optB88-vdW": -0.3, "RPBE": 0.1, "range": "0.40 eV, 188% of their mean size (0.08 eV without RPBE)", "signs": "differ, but only by RPBE's"}, "clean": {"rev-vdW-DF2": -0.2, "r²SCAN+rVV10": -0.19, "optB88-vdW": -0.25, "RPBE": 0.1}}, "rise_from_the_clean_face_eV": {"rev-vdW-DF2": -0.03, "r²SCAN+rVV10": -0.03, "optB88-vdW": -0.06, "RPBE": 0.01, "range": "0.07 eV, of values near zero (0.03 eV without RPBE)", "signs": "too near zero to tell"}, "in_rev-vdW-DF2": {"bonded": "it lies clear of the slab", "bonded_on_the_clean_face": "no bond to the slab", "bonds_to_the_slab_Å": "none, and the nearest contact is 4.76 Å", "own_bonds_Å": {"Si1–H2": 1.49, "Si1–H3": 1.49, "Si1–H4": 1.49, "Si1–H5": 1.49}, "bader_charge_e": 0.0, "bader_charges_e": {"Si1": 2.62, "H2": -0.66, "H3": -0.66, "H4": -0.65, "H5": -0.66}, "work_function_eV": {"the_layer_alone": 3.66, "with_it": 3.64}, "wavenumbers_cm-1": "39 43 70 101 133 143 881 882 885 945 946 2169 2174 2178 2182", "to_the_nearest_spectators_Å": ["H3–H(l) 2.38", "H3–H(l) 2.60", "H3–H(l) 2.80"], "structure_Å": "Si1 0.00 0.00 4.34; H2 0.62 -0.41 5.63; H3 1.05 0.04 3.28; H4 -0.61 1.35 4.48; H5 -1.05 -0.98 3.95; H(l) 1.53 0.30 0.96; H(l) 1.97 -2.02 1.98; H(l) 3.51 0.27 1.97"}, "doubts": ["Some of these results are doubtful; see the notes after them."], "notes_on_the_results": {"doubts": ["SiH4*, with the layer, moves an atom of the slab by about 1.64 Å, so it doesn't simply lie on the face as that was cut.", "SiH4* on the clean face has a pose 0.14 eV lower in rev-vdW-DF2 that counts as broken, though its Si–H distance is only 1.97 Å, so its energy depends on where a bond is taken to end.", "In rev-vdW-DF2 4 of 6 starts of SiH4* on the clean face didn't stay as they were. The lowest of those became SiH3* + H*, 0.14 eV below the given state, which may be short-lived."]}, "run_times": ["a search for a fragment's layers with the learned potential PET-MAD (168 atoms): 6,295 s on 16 vCPUs (AMD EPYC).", "anneals by molecular dynamics, and relaxations with a learned potential, and not DFT (128 atoms): 128 s on one shared H100.", "relaxations with a learned potential, and not DFT, 2 runs (128 to 133 atoms): 2 s each on one shared H100.", "rev-vdW-DF2 relaxation of a slab in our DFT code, 10 runs (128 to 133 atoms): 101 to 535 s each on 16 vCPUs (AMD EPYC, Intel Xeon).", "rev-vdW-DF2 single point on a slab in our DFT code, with a search for lower electronic states, 4 runs (128 to 133 atoms): 39 to 401 s each on 16 vCPUs (AMD EPYC, Intel Xeon).", "a search for a fragment's poses with the learned potential PET-MAD (77 atoms): 201 s on 16 vCPUs (AMD EPYC).", "a search for a fragment's poses among spectators with the learned potential PET-MAD (133 atoms): 1,067 s on 16 vCPUs (AMD EPYC).", "a search for spectators' places around a held fragment with the learned potential PET-MAD (133 atoms): 466 s on 16 vCPUs (AMD EPYC).", "r²SCAN+rVV10 single point on a slab in our DFT code, with a search for lower electronic states, 2 runs (128 to 133 atoms): 225 to 388 s each on 16 vCPUs (Intel Xeon).", "optB88-vdW single point on a slab in our DFT code, with a search for lower electronic states, 2 runs (128 to 133 atoms): 45 to 56 s each on 16 vCPUs (AMD EPYC).", "RPBE single point on a slab in our DFT code, with a search for lower electronic states, 2 runs (128 to 133 atoms): 42 to 127 s each on 16 vCPUs (AMD EPYC, Intel Xeon).", "rev-vdW-DF2 force constants of an adsorbate by finite differences in our DFT code (133 atoms): 1,231 s on 16 vCPUs (Intel Xeon)."]}